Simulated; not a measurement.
{"property": "core-level binding energies and their shifts (XPS)", "surface": "α-cristobalite SiO₂(101) with 4.9 single silanols per nm²", "species": "TaBr5 (tantalum pentabromide), adsorbed whole. Its Ta is bonded to 1 O of the surface. It accepts 1 hydrogen bond.", "series": ["Core levels after adsorption of compounds of Ta on α-cristobalite SiO₂(101) with 4.9 single silanols per nm², changing the ligands", "Core levels after adsorption of TaBr5 on the metals, nitrides and oxides that meet in selective deposition, changing the surface"], "slab": "The slab was cut from the bulk crystal, with two sheets of tetrahedra. Its lowest layers are held at the bulk's places, and their cut bonds are capped with H. Its top was annealed with the learned potential PET-MAD-S 1.6, and r²SCAN+rVV10 then chose among several forms. Here its cell has 64 O, 32 Si, 16 H, Ta and 5 Br in all, on 1.63 nm², which makes 0.61 of the added species per nm².", "definition": "A binding energy is the energy that takes one electron out of that atom's core shell, with the other electrons relaxed and the nuclei held, as in the main line of an X-ray photoelectron spectrum (XPS). It counts from the clean face's vacuum level, with the substrate's own lines held where they are on the clean face, as spectra are aligned in practice. A measured spectrum counts from the sample's Fermi level, and so lies several eV lower, so it's the distances between the lines here, the substrate's included, that compare with one. A shift is this line less the other, so that a positive one is a higher binding energy. Its initial-state part is the change in the depth of the shell's Kohn–Sham level without a hole, and its final-state part is the rest, which is negative where the hole is better screened. Satellites, multiplets and vibrations are left out.", "method": "Plane-wave PAW DFT in VASP 6.6.1, in r²SCAN, HSE06 and PBEsol, all on that one structure, with a cutoff of 450 eV, real-space projectors, Gaussian smearing of 0.05 eV, the Γ point, and the Coulomb kernel cut off across the vacuum. The PAW files are O, Si_GW, H, Ta_pv and Br_GW. Each energy is the difference of two self-consistent total energies, with and without the hole (ΔSCF). The hole is spherical and has no spin, and the rest of the core is frozen. The runs have no spin. The electron leaves the slab. Our own classical correction turns the thin slab, with a hole in every cell, into a thick solid with one hole. It treats the hole as a charge in a layered dielectric (after Komsa and Pasquarello, Phys. Rev. Lett. 110, 095505, 2013), whose permittivity is the slab's own answer to a field in r²SCAN. With a hole the bands' fillings are held, with few or no empty bands, so VASP's warnings of too few bands and of their order are expected. The energy is minimised until a step gains under 3 meV, or for at most 16 steps (twice, if those still gain over 30), in PBEsol from the ground state's orbitals, and then in each other functional from the last one's. That aims at the state which grows out of the ground state, though where the hole pulls an empty level down, electrons can drift into it. Charges are Bader's, from critic2, and count the hole's own. They're only a rough guide to a shift, since a hole makes its atom's basin swell, and the border between two atoms of one element moves easily. So a species' gain of Bader electrons overstates what the hole draws from the slab, most of all where its atom is bonded to the surface. A bond here is a distance within about 0.4 Å of the sum of two covalent radii.", "scale": "The calculation gives only differences, so each functional is made to match one measured line of each element, which no shift depends on: Ta 4f7/2 at 21.6 eV from the Fermi level in tantalum (as given by the X-Ray Data Booklet), with HSE06 made to match r²SCAN on TaCl5 gas instead; Br 3d5/2 at 77.36 eV in HBr gas (as given by Beach, 1985); O 1s at 539.9 eV in H2O gas (as given by Ozaki et al., 2016); Si 2p3/2 at 107.1 eV in SiH4 gas (our estimate from the 107.3 eV that Ozaki et al., 2016 give for Si 2p, which we take for the doublet's centre). ", "known_errors": "Our lab check was on OH, water and small molecules on oxides, half of them on TiO₂. r²SCAN missed 14 measured shifts between two lines of one element in one sample by 0.30 eV on average, or 11% of their mean size (HSE06 by 0.31 eV and PBEsol by 0.29 eV), and by 1.1 at most, and had the right sign in 14 of the 14 of 0.2 eV or more. It missed 4 distances between lines of unlike elements by 0.34 eV on average, or 0.16% (HSE06 by 0.26 eV and PBEsol by 0.53 eV), and by 0.5 at most. That met our own marks. It had no case like this one, with such a species on this sort of substrate, so these values' errors may be larger. A transition metal's own line in a compound is less sure: r²SCAN missed 6 measured shifts of Ti, Cr, Fe and Co between gases by 0.45 eV on average, or 18% (HSE06 by 0.30 eV). The scale of Ta is set in a metallic crystal, and carries over to other materials less well. On such scales r²SCAN's binding energies of gases were off from measurements by -0.1 to +0.1 eV for Sn, -1.2 to -0.3 eV for Ti, -1.1 to -0.3 eV for Cr, +0.3 to +0.4 eV for Fe and +0.2 to +0.9 eV for Co (at most 0.3%), and no other element was tested. A distance between such a line and another element's has that error too, and shifts between like compounds should be surer. On the molecules by which we chose the PAW files, r²SCAN's shifts differed on average from those of all-electron PySCF, whose whole core relaxes, by 0.19 eV for Ta (6%; 3 molecules; 0.07 eV in the final-state part alone), 0.08 eV for Br (3%; 4 molecules; 0.01 eV in the final-state part alone), 0.03 eV for O (2%; 8 molecules; 0.05 eV in the final-state part alone) and 0.18 eV for Si (7%; 6 molecules; 0.11 eV in the final-state part alone). In tests on a few insulators and semiconductors, a line moved by 0.03 eV on average and 0.16 at most with the holes twice as far apart, at the same coverage (21 holes, in PBEsol); by 0.03 eV on average and 0.10 at most with a thicker slab (9 holes, in PBEsol); by 0.01 eV on average and 0.08 at most with a finer k-mesh (15 holes, in PBEsol); by 0.03 eV on average and 0.13 at most with a cutoff of 600 eV and exact projectors (9 holes, in r²SCAN). Between our thin slabs of one compound, the distance of the substrate's own lines from each other varies by up to about 0.4 eV (0.7 in SrTiO₃). No shift of a surface species from a free molecule was checked against measurements, and such a one also has the error of the face's vacuum level. The lines are for this coverage, and include the field of the species in the other cells. In three PBEsol tests outside metals, a quarter of the coverage moved a line by 0.14 to 0.37 eV, or 14 to 27% of the species' change to the vacuum level. A line also depends on its structure: bonds 0.02 Å shorter moved one molecule's Hf 4f by 0.22 eV.", "substrate": {"about": "Its own lines are of a hole on one atom near the clean slab's middle, which is only 4 Å under its outermost atoms, moved by their initial-state shifts to the mean of that element's atoms there.", "binding_energy_eV": {"Si 2p3/2": {"r²SCAN": 108.64, "HSE06": 108.69, "PBEsol": 108.4}, "O 1s": {"r²SCAN": 537.97, "HSE06": 537.95, "PBEsol": 537.94}}, "electronic_permittivity_in_the_slab's_middle_in_r²SCAN": 2.2, "change_of_the_vacuum_level_from_the_clean_face's_in_r²SCAN_eV": 0.3}, "lines": [{"line": "Ta 4f7/2", "atom": "Ta1", "which_is": "Ta in TaBr5, bonded to 5 Br, and to O of the surface", "atoms_like_it_with_itself": 1, "bond_lengths_ang": {"Br": [2.4, 2.47, 2.48, 2.48, 2.52], "surface O": [2.33]}, "height_over_the_clean_face's_outermost_heavy_atom_ang": 2.0, "binding_energy_eV": {"r²SCAN": 32.33, "HSE06": 32.34, "PBEsol": 31.72}, "shifts": [{"from": "free TaBr5's Ta bonded to 5 Br", "eV": {"r²SCAN": -0.83, "HSE06": -0.79, "PBEsol": -0.88}, "initial-state_part_in_r²SCAN_eV": -0.15, "final-state_part_in_r²SCAN_eV": -0.68}], "in_r²SCAN": {"bader_charge_without_and_with_the_hole_e": [2.3, 1.92], "species'_gain_of_bader_electrons_with_the_hole": 0.13, "correction_for_the_hole's_images_already_included_eV": 2.26}}, {"line": "Br 3d5/2", "atom": "Br2", "which_is": "Br in TaBr5, bonded to Ta", "atoms_like_it_with_itself": 4, "bond_lengths_ang": {"Ta": [2.48]}, "height_over_the_clean_face's_outermost_heavy_atom_ang": 1.5, "binding_energy_eV": {"r²SCAN": 74.64, "HSE06": 74.66, "PBEsol": 74.63}, "shifts": [{"from": "free TaBr5's Br bonded to Ta (the mean of 5 such atoms, at 75.93 eV in r²SCAN, which lie from 75.55 to 76.17)", "eV": {"r²SCAN": -1.29, "HSE06": -1.3, "PBEsol": -1.29}, "initial-state_part_in_r²SCAN_eV": -0.63, "final-state_part_in_r²SCAN_eV": -0.66}], "in_r²SCAN": {"bader_charge_without_and_with_the_hole_e": [-0.47, 0.11], "species'_gain_of_bader_electrons_with_the_hole": 0.08, "range_of_the_like_atoms'_initial-state_shifts_from_this_one_eV": [0.0, 0.11], "correction_for_the_hole's_images_already_included_eV": 2.23}}, {"line": "Br 3d5/2", "atom": "Br3", "which_is": "Br in TaBr5, bonded to Ta", "atoms_like_it_with_itself": 1, "bond_lengths_ang": {"Ta": [2.4]}, "height_over_the_clean_face's_outermost_heavy_atom_ang": 4.3, "binding_energy_eV": {"r²SCAN": 75.24, "HSE06": 75.28, "PBEsol": 75.2}, "shifts": [{"from": "free TaBr5's Br bonded to Ta (the mean of 5 such atoms, at 75.93 eV in r²SCAN, which lie from 75.55 to 76.17)", "eV": {"r²SCAN": -0.68, "HSE06": -0.68, "PBEsol": -0.73}, "initial-state_part_in_r²SCAN_eV": -0.06, "final-state_part_in_r²SCAN_eV": -0.62}], "in_r²SCAN": {"bader_charge_without_and_with_the_hole_e": [-0.4, 0.17], "species'_gain_of_bader_electrons_with_the_hole": 0.1, "correction_for_the_hole's_images_already_included_eV": 2.34}}, {"line": "O 1s", "atom": "O4", "which_is": "surface O bonded to H and Si, and to Ta of the species", "atoms_like_it_with_itself": 1, "bond_lengths_ang": {"H": [0.98], "Si": [1.68], "species Ta": [2.33]}, "hydrogen_bonds": ["donated to O, 2.18 Å from the H"], "height_over_the_clean_face's_outermost_heavy_atom_ang": -0.2, "binding_energy_eV": {"r²SCAN": 539.09, "HSE06": 539.09, "PBEsol": 538.95}, "shifts": [{"from": "the substrate's own line", "eV": {"r²SCAN": 1.12, "HSE06": 1.14, "PBEsol": 1.01}, "initial-state_part_in_r²SCAN_eV": 1.35, "final-state_part_in_r²SCAN_eV": -0.23}], "in_r²SCAN": {"bader_charge_without_and_with_the_hole_e": [-1.49, null], "correction_for_the_hole's_images_already_included_eV": 2.12}}], "agreement_of_the_functionals": {"shifts_whose_sign_they_agree_on": 4, "shifts_whose_sign_they_disagree_on": 0, "their_mean_span": "0.07 eV, or 7% of the shifts' mean size"}, "clean_face's_top_atoms'_binding_energies_in_r²SCAN_eV": ["O bonded to H and Si, 0.3 Å deep: 538.52", "O bonded to 2 Si, 1.3 Å deep: 538.13", "O bonded to 2 Si, 1.9 Å deep: 538.04", "O bonded to 2 Si, 2.9 Å deep: 537.98"], "structure": {"about": "In Å, with z along the outward normal. The atoms with lines are numbered, and the rest of the species and the slab's nearest atoms follow.", "cell_ang": [[12.857, 0.0, 0.0], [-2.052, 12.692, 0.0], [0.0, 0.0, 23.0]], "atoms": ["Ta1 0.00 0.00 0.00", "Br2 -1.89 1.55 -0.44", "Br3 -0.49 -0.37 2.32", "O4 0.65 0.39 -2.20", "Br 1.48 2.01 0.34", "Br 2.01 -1.45 -0.06", "Br -1.37 -1.83 -0.94", "H 1.62 0.52 -2.17", "Si -0.01 0.21 -3.74", "H 0.62 3.60 -1.36", "O 0.96 1.03 -4.73", "O -1.49 0.81 -3.71", "O -0.11 -1.33 -4.16", "H -2.23 3.76 -2.03", "H 4.19 0.02 -1.73", "O 3.77 0.84 -2.01", "O -3.14 3.99 -2.29", "O 0.06 -3.84 -3.31", "O 0.04 4.14 -1.91", "O 4.37 -2.57 -2.29", "O 2.91 2.51 -3.73", "O 2.22 -2.33 -3.72", "Si 1.72 2.47 -4.82", "O -3.70 -0.60 -3.28"]}, "run_times": ["the ground state of a slab in VASP, in PBEsol and then r²SCAN and then HSE06, with its answer to a field (118 atoms): 1,724 s on 16 vCPUs (AMD EPYC).", "a core hole of a slab in VASP, in PBEsol and then r²SCAN and then HSE06, 4 runs (118 atoms): 663 to 933 s each on 16 vCPUs (AMD EPYC, Intel Xeon)."]}